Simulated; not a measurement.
{"formula": "Cs2Cd3Cl8", "space_group": "C2/m", "property": "band gap", "method": {"name": "HSE06, without phonons or spin–orbit coupling, but for the values that name the coupling", "program": "dft"}, "notes": ["Coordinates of k are in the reciprocal axes of the conventional cell."], "values": {"band_gap_eV": 5.03, "gap_type": "indirect", "valence_top_at": "zone-boundary point k = (0, 0, 0.5)", "conduction_bottom_at": "Γ", "least_direct_gap_eV": 5.11, "least_direct_gap_at": "Γ", "band_gap_with_spin_orbit_eV": 5.03}, "structure": {"cell": {"a": 16.414, "b": 7.823, "c": 6.803, "beta": 107.02}, "sites": [["Cs", "4i", 0.2629, 0, 0.8281], ["Cd", "2a", 0, 0, 0], ["Cd", "4h", 0, 0.2591, 0.5], ["Cl", "4i", 0.0927, 0, 0.3973], ["Cl", "4i", 0.396, 0, 0.5382], ["Cl", "8j", 0.0895, 0.2325, 0.8849]], "relaxed_in": "r²SCAN+rVV10", "starting_structure": "a calculated one from the Alexandria database"}, "ground_state": {"method": "r²SCAN+rVV10", "program": "dft", "energy_above_hull_meV_per_atom": 50, "band_gap_eV": 4.23, "magnetic_order": "none"}, "notes_on_the_results": {"notes": ["Spin–orbit coupling doesn't change the gap in r²SCAN on this structure, and so is taken not to change HSE06's."], "on_the_method": {"known_error": "In our tests on ten ionic halides to which it gave 4 to 6 eV, HSE06 was 1.1 to 2.6 eV narrower than the measured band gap."}}, "run_times": {"this_property": ["HSE06 single point with band energies (13 atoms, 16 k-points, bands at 5 k-points): 14 s on 16 vCPUs (AMD EPYC).", "r²SCAN single point (13 atoms, 24 k-points): 18 s on 4 vCPUs (Intel Xeon).", "r²SCAN single point (13 atoms, 120 k-points): 6 s on 16 vCPUs (AMD EPYC).", "r²SCAN single point with band energies, 2 runs (13 atoms, 24 k-points): 7 s (bands at 45 k-points) and 11 s (bands at 79 k-points) on 16 vCPUs.", "r²SCAN+SOC single point with band energies (13 atoms, 24 k-points, with a search for the band edges over many further k-points): 35 s on 16 vCPUs (Intel Xeon).", "Together these used 21 vCPU-minutes.", "Of these, the runs added for a study of the band edges with spin–orbit coupling (methods run: r²SCAN, r²SCAN+SOC) used 17 vCPU-minutes.", "A calculation may also rest on runs that weren't added for it."]}}